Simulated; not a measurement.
{"material": "amorphous SiO₂/largely crystalline HfO₂ with an oxide layer of 75% Ce and 25% Lu", "family": "dipole layers between amorphous silica and largely crystalline hafnia", "design": {"dopant": "Lu", "codopant": "Ce", "share": 75}, "added_cations_1e14_per_cm2": {"Ce": 5.44, "Lu": 1.81}, "method": "Learned potentials made this structure. NEP89 quenched the two films, and PET-MAD relaxed them, and then, with every mass set to 25 u, melted the middle of the stack at 5000 K, held it at 3200 K for 4.5 ps, cooled it to 1400 K in 9 ps and then to 100 K, and relaxed it. r²SCAN at 500 eV (PAW, Γ point, dipole correction) then relaxed it for up to 12 steps, towards 0.12 eV/Å. Atoms tagged 0 stayed where the potentials put them, and those tagged 2 moved as one body. The undoped stacks' and crystalline oxides' values were calculated beforehand in the DFT code, with the same PAW files. A threshold shift is the vacuum step of a blank, which is the same stack with a layer of HfO₂, less this stack's.", "check_against_measurements": "This method missed its check: for six elements, differences between mean shifts were 0.32 V off, where 0.25 was allowed and predicting no change gives 0.44. That supports a large change's direction, and not its size. The other quantities are unchecked. No measured shift was compared for Ce. No measured shift was compared for Lu.", "limits": "There is no silicon channel, gate metal or fixed charge, and the layer was put at the interface by hand. The potentials have no explicit long-range electrostatics. PET-MAD's energies favour large dipoles more than r²SCAN's do, so it probably exaggerates differences between layers. The slab's free faces can set its gap. The melt's height is fixed by an assumed volume for each oxide, which the added thickness mostly repeats.", "note": "This is one small glass. Its step scatters from glass to glass by 0.6 to 1.2 V, depending on the layer, so only the mean of many is a prediction. A state's shares are as the DFT code divides it among the atoms, and another division would give other shares.", "zero_of_the_shifts": "The blank only adds HfO₂ to HfO₂, which should shift nothing, yet its vacuum step lies 0.26 ± 0.05 V from that of the stack with no layer, for an unknown cause. So the zero of these shifts is unsure by about that much, and those from the blank were mostly more negative than the measured ones.", "threshold_shift_of_all_cells_V": {"mean": -0.427, "standard_error": 0.062, "cells": 127, "mean_from_the_stack_with_no_layer": -0.159}, "r2SCAN": {"vacuum_step_hafnia_less_silica_eV": -1.014, "slab_gap_eV": 1.237, "highest_filled_state_shares": {"O": 0.87, "Si": 0.02, "Hf": 0.0, "Ce": 0.1, "Lu": 0.01}, "lowest_empty_state_shares": {"O": 0.03, "Si": 0.0, "Hf": 0.0, "Ce": 0.97, "Lu": 0.0}, "threshold_shift_V": -0.546, "largest_force_left_eV_per_angstrom": 0.678, "dopants": {"Ce": {"effective_coordination_number": 4.14, "oxygen_bond_angstrom": 2.146, "share_of_its_oxygens_on_Si": 0.65, "share_of_its_oxygens_on_Hf": 0.23}, "Lu": {"effective_coordination_number": 5.38, "oxygen_bond_angstrom": 2.193, "share_of_its_oxygens_on_Si": 0.18, "share_of_its_oxygens_on_Hf": 0.55}}, "Si_O_Si_bridges": 37, "oxygens_on_one_Si": 22, "O_O_bonds": 0}, "structure_from_the_learned_potentials": {"cell_angstrom": [10.5, 10.5, 30.0], "elements": "O O Si O O O O Si Si O O Si O O O Si O O Si Si Si O O Si O O O Si O O Si Si O O O O O Si Si O O O Si Si O O Si O O Si O O O O O O O O O Si O Si Si O O O O Si Si O O Si O Hf O Hf O Hf Hf O O Hf Hf O O O O Hf O O O O O O O Hf O Hf O Hf O Hf O O Hf O O Hf O O O Hf O Hf O O O O O Hf O O O Hf O O O O Hf Hf O Hf Hf Hf O O O Hf O O O O O Hf Ce O O Ce O O O Lu Ce O Ce O O O O O O Lu O O Ce Ce O", "tags": "01110100010100111001001000001100110001001010111011101010000110101111011111221112112122221122211211111212211122222222111112111212122112122221122211111111111111111111111", "positions_angstrom": [[2.293, 9.936, 7.468], [7.84, 0.489, 10.156], [4.661, 6.189, 17.575], [9.356, 8.221, 13.008], [10.026, 10.475, 7.673], [1.125, 8.561, 12.159], [7.614, 9.796, 6.364], [3.198, 8.731, 6.873], [0.568, 2.601, 8.941], [4.331, 10.451, 18.596], [9.346, 1.275, 5.576], [2.919, 2.754, 12.516], [1.461, 1.271, 8.948], [9.196, 4.045, 5.707], [6.331, 6.845, 14.807], [6.737, 6.391, 10.014], [6.026, 3.585, 14.192], [6.15, 9.936, 8.52], [1.002, 10.329, 8.367], [3.795, 0.046, 16.966], [3.392, 6.002, 7.749], [3.493, 7.612, 8.026], [9.815, 4.797, 20.89], [0.441, 7.893, 6.073], [5.853, 1.203, 6.558], [0.282, 7.858, 7.714], [1.754, 5.787, 7.816], [6.083, 5.442, 7.015], [8.341, 1.382, 14.745], [2.838, 10.498, 11.444], [0.398, 6.431, 8.525], [9.341, 2.633, 6.496], [1.354, 2.378, 12.564], [3.439, 3.094, 10.956], [2.081, 8.043, 5.801], [0.166, 2.857, 7.399], [4.703, 9.292, 6.391], [2.928, 4.309, 10.039], [6.062, 10.117, 6.903], [10.09, 9.16, 5.492], [2.843, 5.613, 10.987], [6.029, 2.026, 9.019], [3.91, 6.75, 11.516], [9.2, 10.286, 6.268], [1.09, 9.359, 9.724], [1.373, 3.858, 9.6], [2.117, 9.14, 11.025], [9.614, 5.577, 7.929], [9.917, 0.185, 11.462], [4.282, 0.226, 12.172], [0.473, 2.433, 15.856], [6.267, 6.156, 8.458], [1.019, 2.256, 18.526], [4.55, 5.86, 6.548], [4.98, 0.231, 15.902], [10.116, 6.56, 5.561], [7.469, 5.895, 6.242], [5.995, 3.833, 7.019], [8.076, 2.392, 7.476], [6.282, 0.564, 9.694], [9.73, 2.414, 9.834], [9.087, 5.544, 6.352], [8.996, 1.366, 10.901], [3.85, 4.76, 8.719], [0.972, 7.662, 14.669], [4.019, 1.605, 12.978], [7.71, 5.232, 10.598], [0.321, 8.703, 13.63], [6.465, 2.39, 7.501], [8.617, 2.417, 12.039], [0.098, 6.618, 10.089], [1.633, 2.352, 16.914], [9.867, 4.503, 13.255], [8.192, 0.953, 20.363], [4.604, 0.673, 22.499], [8.096, 1.935, 24.078], [1.247, 7.425, 18.522], [1.109, 6.196, 20.385], [2.797, 3.601, 19.136], [6.342, 3.086, 24.507], [6.473, 2.069, 20.468], [9.848, 8.757, 18.972], [9.842, 4.521, 22.975], [2.626, 3.606, 17.087], [4.603, 5.923, 22.493], [9.849, 0.644, 24.452], [1.092, 0.678, 22.494], [4.598, 7.182, 24.075], [1.083, 9.957, 18.879], [2.861, 4.813, 20.879], [9.851, 8.336, 24.505], [8.099, 8.651, 22.692], [4.601, 8.65, 22.686], [4.061, 5.197, 18.723], [8.318, 2.293, 18.792], [4.597, 1.935, 24.078], [6.423, 8.527, 16.772], [4.614, 6.223, 20.471], [5.366, 0.347, 10.968], [6.574, 3.43, 18.794], [4.528, 7.514, 18.62], [1.093, 1.936, 24.076], [9.777, 8.353, 16.955], [1.093, 3.402, 22.685], [1.095, 7.186, 24.072], [1.009, 4.799, 18.969], [6.329, 2.816, 17.005], [9.862, 3.555, 19.255], [6.352, 0.645, 24.449], [4.596, 3.397, 22.683], [2.845, 5.893, 24.437], [9.849, 9.773, 22.978], [8.092, 5.928, 22.494], [2.844, 4.516, 22.972], [8.093, 3.402, 22.687], [1.087, 5.926, 22.492], [4.602, 2.69, 19.075], [3.855, 6.414, 16.213], [6.319, 7.349, 20.552], [0.602, 7.012, 16.492], [2.893, 10.022, 20.77], [2.846, 8.333, 24.503], [2.834, 7.362, 20.544], [4.62, 1.125, 20.384], [9.877, 10.03, 20.837], [6.346, 5.893, 24.451], [0.363, 10.203, 14.167], [6.346, 8.335, 24.508], [2.769, 8.786, 19.043], [6.352, 9.768, 22.98], [8.104, 0.678, 22.496], [1.1, 0.836, 20.377], [8.042, 6.163, 20.348], [6.344, 4.52, 22.977], [6.261, 4.832, 20.692], [9.844, 3.087, 24.505], [2.846, 0.644, 24.445], [8.098, 7.183, 24.079], [2.845, 3.085, 24.503], [7.572, 7.799, 10.155], [8.289, 10.1, 18.843], [1.098, 8.653, 22.681], [9.842, 5.894, 24.447], [2.849, 9.769, 22.978], [10.129, 1.74, 13.948], [6.165, 5.646, 17.413], [9.705, 5.769, 16.341], [9.551, 4.505, 11.45], [9.892, 7.308, 20.442], [3.187, 9.037, 16.901], [3.317, 8.096, 10.821], [7.834, 6.786, 16.536], [4.954, 8.378, 14.972], [8.245, 4.788, 18.879], [9.368, 8.571, 10.939], [4.806, 9.614, 13.211], [5.37, 6.459, 10.886], [6.276, 10.119, 20.753], [2.722, 2.056, 20.55], [8.108, 7.454, 18.702], [9.98, 2.092, 20.659], [6.388, 1.82, 15.271], [2.588, 1.059, 16.775], [3.199, 4.007, 13.494], [4.762, 5.015, 14.464], [6.425, 8.912, 18.848], [4.045, 6.793, 13.126]]}, "structure_after_r2SCAN": {"cell_angstrom": [10.5, 10.5, 30.0], "elements": "O O Si O O O O Si Si O O Si O O O Si O O Si Si Si O O Si O O O Si O O Si Si O O O O O Si Si O O O Si Si O O Si O O Si O O O O O O O O O Si O Si Si O O O O Si Si O O Si O Hf O Hf O Hf Hf O O Hf Hf O O O O Hf O O O O O O O Hf O Hf O Hf O Hf O O Hf O O Hf O O O Hf O Hf O O O O O Hf O O O Hf O O O O Hf Hf O Hf Hf Hf O O O Hf O O O O O Hf Ce O O Ce O O O Lu Ce O Ce O O O O O O Lu O O Ce Ce O", "tags": "01110100010100111001001000001100110001001010111011101010000110101111011111221112112122221122211211111212211122222222111112111212122112122221122211111111111111111111111", "positions_angstrom": [[2.293, 9.936, 7.468], [7.801, 0.478, 10.186], [4.285, 6.775, 17.289], [9.299, 8.077, 12.863], [10.026, 10.475, 7.673], [1.098, 8.477, 12.153], [7.614, 9.796, 6.364], [3.198, 8.731, 6.873], [0.568, 2.601, 8.941], [4.103, 11.041, 18.234], [9.346, 1.275, 5.576], [2.854, 2.851, 12.528], [1.461, 1.271, 8.948], [9.196, 4.045, 5.707], [6.317, 6.751, 14.71], [6.714, 6.403, 10.007], [5.918, 3.695, 13.632], [6.15, 9.936, 8.52], [1.002, 10.329, 8.367], [3.656, 0.571, 16.581], [3.392, 6.002, 7.749], [3.493, 7.612, 8.026], [9.474, 5.402, 20.377], [0.441, 7.893, 6.073], [5.853, 1.203, 6.558], [0.282, 7.858, 7.714], [1.754, 5.787, 7.816], [6.083, 5.442, 7.015], [8.232, 1.348, 14.654], [2.705, 10.527, 11.463], [0.398, 6.431, 8.525], [9.341, 2.633, 6.496], [1.297, 2.436, 12.492], [3.424, 3.158, 10.976], [2.081, 8.043, 5.801], [0.166, 2.857, 7.399], [4.703, 9.292, 6.391], [2.909, 4.343, 10.034], [6.062, 10.117, 6.903], [10.09, 9.16, 5.492], [2.807, 5.668, 10.952], [6.029, 2.026, 9.019], [3.888, 6.79, 11.485], [9.2, 10.286, 6.268], [1.063, 9.356, 9.72], [1.364, 3.868, 9.584], [2.068, 9.128, 11.034], [9.614, 5.577, 7.929], [9.896, 0.188, 11.462], [4.183, 0.332, 12.067], [0.282, 2.649, 15.496], [6.267, 6.156, 8.458], [0.83, 2.848, 18.084], [4.55, 5.86, 6.548], [4.975, 0.568, 15.688], [10.116, 6.56, 5.561], [7.469, 5.895, 6.242], [5.995, 3.833, 7.019], [8.076, 2.392, 7.476], [6.264, 0.573, 9.673], [9.721, 2.386, 9.813], [9.087, 5.544, 6.352], [8.973, 1.37, 10.887], [3.85, 4.76, 8.719], [0.751, 7.367, 14.626], [3.94, 1.66, 12.949], [7.71, 5.284, 10.587], [0.239, 8.497, 13.606], [6.465, 2.39, 7.501], [8.603, 2.408, 12.034], [0.083, 6.649, 10.076], [1.468, 2.915, 16.496], [9.777, 4.671, 13.273], [7.925, 1.575, 19.862], [4.264, 1.306, 22.071], [7.756, 2.567, 23.65], [1.041, 7.987, 18.172], [0.846, 6.823, 20.008], [2.446, 4.189, 18.771], [6.002, 3.718, 24.079], [6.166, 2.672, 19.957], [9.572, 9.226, 18.46], [9.503, 5.153, 22.548], [2.196, 4.367, 16.618], [4.264, 6.555, 22.066], [9.51, 1.277, 24.024], [0.753, 1.311, 22.067], [4.258, 7.815, 23.647], [0.737, 10.532, 18.44], [2.459, 5.387, 20.487], [9.512, 8.968, 24.077], [7.76, 9.283, 22.264], [4.261, 9.282, 22.259], [3.489, 5.915, 18.388], [7.955, 2.929, 18.228], [4.257, 2.568, 23.65], [6.295, 8.726, 16.396], [4.312, 6.873, 20.085], [5.218, 0.448, 10.843], [6.19, 4.014, 18.289], [4.248, 8.152, 18.223], [0.754, 2.568, 23.649], [9.526, 8.158, 16.668], [0.753, 4.035, 22.258], [0.756, 7.818, 23.644], [0.73, 5.489, 18.493], [5.932, 3.465, 16.389], [9.479, 4.28, 18.58], [6.013, 1.277, 24.022], [4.256, 4.029, 22.255], [2.506, 6.526, 24.009], [9.509, 10.405, 22.551], [7.752, 6.561, 22.067], [2.505, 5.148, 22.545], [7.754, 4.034, 22.26], [0.748, 6.558, 22.064], [4.248, 3.328, 18.606], [3.632, 6.916, 15.854], [5.98, 7.991, 20.17], [0.456, 6.761, 16.506], [2.564, 10.65, 20.337], [2.507, 8.965, 24.075], [2.555, 7.998, 20.204], [4.307, 1.74, 19.973], [9.546, 10.671, 20.416], [6.007, 6.526, 24.023], [0.236, 9.98, 14.178], [6.007, 8.967, 24.081], [2.464, 9.414, 18.639], [6.012, 10.401, 22.553], [7.764, 1.31, 22.069], [0.748, 1.45, 19.927], [7.686, 6.772, 19.993], [6.005, 5.152, 22.55], [5.912, 5.443, 20.312], [9.504, 3.719, 24.077], [2.507, 1.276, 24.018], [7.758, 7.815, 23.651], [2.506, 3.717, 24.075], [7.535, 7.823, 10.144], [8.053, 10.668, 18.348], [0.759, 9.285, 22.253], [9.503, 6.527, 24.019], [2.51, 10.401, 22.55], [10.084, 1.561, 13.824], [5.714, 6.049, 17.317], [9.497, 5.472, 16.572], [9.532, 4.513, 11.493], [9.622, 7.936, 20.014], [2.886, 9.658, 16.563], [3.304, 8.144, 10.78], [7.659, 6.863, 16.487], [4.975, 8.434, 14.658], [7.782, 5.44, 18.471], [9.366, 8.568, 10.834], [4.838, 9.723, 13.012], [5.333, 6.485, 10.84], [5.97, 10.733, 20.297], [2.41, 2.659, 20.167], [7.765, 8.057, 18.408], [9.658, 2.732, 20.031], [6.34, 2.049, 14.89], [2.673, 1.818, 16.369], [3.127, 4.059, 13.549], [4.77, 4.988, 14.562], [6.136, 9.53, 18.399], [4.038, 6.867, 13.084]]}, "run_times": ["melt and quench of 2 cells with the learned potential PET-MAD, 64 runs (167 atoms): 2,022 to 11,481 s each on 4 vCPUs (AMD EPYC, Intel Xeon).", "r²SCAN relaxation, 128 runs (167 atoms): 419 to 11,751 s each on 16 vCPUs (AMD EPYC, Intel Xeon).", "HSE06 single point, 4 runs (167 atoms): 603 to 1,278 s each on 16 vCPUs (AMD EPYC, Intel Xeon)."]}